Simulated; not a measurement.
{"fragment": "Cl", "formula": "Cl", "face": "δ-Ni₂Si(100)", "about": "Part of a network of reactions for the thermal atomic layer deposition of Ni2Si on itself. The slab was cut from the crystal at rev-vdW-DF2's lattice (a = 5.016, b = 3.715, c = 7.040 Å), and is 6.9 Å thick, with its lowest 44% of atoms held and Ni outermost. In rev-vdW-DF2 it had the lowest surface energy, by only 1 to 3%, of 57 endings of 9 low-index faces that aren't polar, each in its smallest cell, at chemical potentials midway between those of the film's equilibria with its two neighbouring solids. In rev-vdW-DF2's tests of this slab with Cl, CO and an adatom, a finer k-mesh than the energies' moved an energy of adsorption by up to 0.007 eV (0.5%), a wider cell (where the site was the same) by 0.009 eV (0.7%), and more held layers by 0.07 eV (5.0%), where the percentages are of those energies' mean size. The film is taken to be this form of the crystal, though it may grow in another, or be amorphous.", "method": "Plane-wave PAW DFT. rev-vdW-DF2 made the structures and vibrations, from starts that learned potentials proposed, and r²SCAN+rVV10, optB88-vdW and RPBE are single points on those structures. optB88-vdW is close kin to rev-vdW-DF2, so their agreement shows little, and RPBE has no dispersion, so it binds large fragments too weakly. A star marks what is adsorbed. Each fragment is alone in its cell on a clean face, where a film that grows is crowded and rough. Energies are electronic, with no zero-point energy unless they say so. The slab is Ni48Si24, with its lowest 32 atoms held, in a cell of 1.05 nm² by 22.5 Å, with a dipole correction. Its k-mesh is 2×2 shifted for structures and 3×3 for energies, which are extrapolated from a Gaussian smearing of 0.2 eV. Each energy had a search for lower electronic states. rev-vdW-DF2's also tested for a magnet, and the other methods have spin only where it found one. Free molecules and solids were relaxed in rev-vdW-DF2 too, in cells and meshes of their own, and each method has one cutoff for them and the slab. Atoms count as bonded within 1.22 times the sum of their covalent radii plus 0.1 Å, and hollows of different stacking aren't told apart. Wavenumbers are with the slab held still, so by the reduced mass the stretch of a bond to one of its atoms is too low, by up to about half where that atom is much the lighter.", "search": "The learned potential PET-MAD relaxed 32 starts, which were made by docking it at random sites. Another learned potential relaxed 48 more starts. DFT relaxed 3 of the proposed structures.", "known_errors": ["Against 9 binding energies of H, O and small molecules on Ru, Rh and Ir, derived from measurements, the mean absolute error was 0.33 eV (29% of the mean size) in rev-vdW-DF2, 0.49 (43%) in r²SCAN+rVV10, 0.33 (29%) in optB88-vdW and 0.29 (25%) in RPBE. In rev-vdW-DF2, all of them were too strong. RPBE's error is mostly that of NH₃ and two alkanes, which it binds too weakly or not at all. In rev-vdW-DF2, 7 differences between them of over 0.2 eV (0.61 on average) were 25% off, and 100% had the right sign. So rev-vdW-DF2 missed our pass mark (0.2 eV and 25%, with differences under 50% off and 85% right in sign). Trends between faces are barely tested. No measured case had a halogen, a precursor or a large ligand, or was on Mo or a compound.", "A random 75 early fragments were searched again, about three times as hard and from another seed. In rev-vdW-DF2 that found a state over 0.1 eV lower (3% of a mean formation energy) in 6 of them, by at most 0.8 eV. The larger ones among them had had about 50 to 65 starts on PET-MAD, where later ones have 112."], "adsorption_energy_eV": {"reaction": "Cl(g) → Cl*", "unpaired_electrons_in_the_gas": 1, "rev-vdW-DF2": -3.56, "r²SCAN+rVV10": -3.69, "optB88-vdW": -3.51, "RPBE": -3.08, "range": "0.61 eV, 18% of their mean size (0.18 eV without RPBE)", "signs": "agree"}, "formation_energy_eV": {"reaction": "HCl(g) → Cl* + 0.5 H2(g)", "rev-vdW-DF2": -1.29, "r²SCAN+rVV10": -1.42, "optB88-vdW": -1.31, "RPBE": -0.88, "range": "0.54 eV, 44% of their mean size (0.13 eV without RPBE)", "signs": "agree"}, "desorption": {"about": "Whole, by detailed balance with an ideal gas, assuming that every collision sticks with no barrier, on 15 sites a nm². It may react sooner. The adsorbate's atoms vibrate harmonically on a rigid slab, with imaginary modes and those under 50 cm⁻¹ raised to that, which understates the entropy of what is loosely bound.", "°C": [200, 300, 400], "rev-vdW-DF2_zero_point_change_on_adsorbing_eV": 0.03, "free_energy_of_adsorption_at_10_Pa_eV": {"rev-vdW-DF2": [-2.56, -2.36, -2.15], "r²SCAN+rVV10": [-2.68, -2.48, -2.27], "optB88-vdW": [-2.51, -2.3, -2.09], "RPBE": [-2.08, -1.87, -1.67]}, "log10_rate_constant_per_s": {"rev-vdW-DF2": [-23.2, -16.6, -12.0], "r²SCAN+rVV10": [-24.5, -17.7, -13.0], "optB88-vdW": [-22.6, -16.1, -11.6], "RPBE": [-18.0, -12.4, -8.4], "range": [6.5, 5.3, 4.6], "range_without_RPBE": [1.9, 1.6, 1.4]}}, "in_rev-vdW-DF2": {"bonded": "Cl to 2 Ni", "bonds_to_the_slab_Å": {"Cl1–Ni(s)": [2.29, 2.29]}, "bader_charge_e": -0.48, "work_function_eV": {"clean": 4.95, "with_it": 5.23}, "d_band_centre_of_the_bonded_atoms_when_clean_eV": -1.33, "largest_move_of_a_slab_atom_Å": 0.43, "wavenumbers_cm-1": "81 167 220", "poses_and_their_eV_above_it_on_the_structures_mesh": [["Cl to 2 Ni", 0.0], ["Cl to 2 Ni", 0.13], ["Cl to 1 Ni and 1 Si", 0.21]], "structure_Å": "Cl1 0.00 0.00 1.66; Ni(s) -1.10 1.22 0.07; Ni(s) 1.28 -1.03 0.07"}, "run_times": ["a search for a fragment's poses with the learned potential PET-MAD (73 atoms): 44 s on 16 vCPUs (AMD EPYC).", "relaxations with a learned potential, and not DFT (73 atoms): 4 s on one shared H100.", "rev-vdW-DF2 relaxation of a slab, 4 runs (72 to 73 atoms): 23 to 58 s each on 16 vCPUs (AMD EPYC).", "rev-vdW-DF2 single point on a slab, with a search for lower electronic states, 3 runs (72 to 73 atoms): 21 to 200 s each on 16 vCPUs (AMD EPYC).", "r²SCAN+rVV10 single point on a slab, with a search for lower electronic states, 2 runs (72 to 73 atoms): 89 to 96 s each on 16 vCPUs (AMD EPYC).", "optB88-vdW single point on a slab, with a search for lower electronic states, 2 runs (72 to 73 atoms): 32 to 54 s each on 16 vCPUs (AMD EPYC).", "RPBE single point on a slab, with a search for lower electronic states, 2 runs (72 to 73 atoms): 26 s each on 16 vCPUs (AMD EPYC).", "rev-vdW-DF2 force constants of an adsorbate by finite differences in the DFT code (73 atoms): 57 s on 16 vCPUs (AMD EPYC)."]}